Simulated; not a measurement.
{"formula": "NH4CdCl3", "space_group": "Pnma", "property": "Bader charges", "method": {"name": "r²SCAN+rVV10, with Bader's analysis of the density", "program": "our DFT code", "known_error": "In our tests on over 100 crystals, our DFT code's and VASP's mean charges of an element differed by 0.01 e in the median, and by about 0.3 e at most, in perchlorates, where our DFT code's match a calculation with all the electrons."}, "notes": ["Sites are numbered by element in the order of the structure's list, and are given only where an element's atoms differ by 0.05 e or more.", "A Bader charge is not an oxidation state: in a salt it's usually smaller, and in an alloy it also counts how the atoms share the space.", "Our own script averages the atoms' charges, and gives any maximum of the density on a bond between two like atoms of a non-metal or metalloid to those atoms.", "The remaining notes are on the crystal's structure and ground state.", "The gap in r²SCAN+rVV10 is typically 20 to 30% too narrow, by our tests."], "values": {"mean_charges_e": {"N": -1.15, "H": 0.49, "Cd": 1.22, "Cl": -0.68}, "charges_of_unlike_sites_e": {"Cl1": -0.7, "Cl2": -0.68, "Cl3": -0.65}, "mean_basin_volumes_Å3": {"N": 14.7, "H": 2.8, "Cd": 16.1, "Cl": 29.6}}, "structure": {"cell": {"a": 9.013, "b": 3.988, "c": 14.549}, "sites": [["N", "4c", 0.059, 0.25, 0.1762], ["H", "4c", 0.0282, 0.25, 0.1084], ["H", "4c", 0.4653, 0.25, 0.2841], ["H", "8d", 0.1227, 0.0445, 0.1923], ["Cd", "4c", 0.3347, 0.25, 0.9421], ["Cl", "4c", 0.2209, 0.25, 0.7826], ["Cl", "4c", 0.3309, 0.25, 0.5034], ["Cl", "4c", 0.4752, 0.25, 0.102]], "relaxed_in": "r²SCAN+rVV10", "starting_structure": "a calculated one from the Materials Project"}, "ground_state": {"method": "r²SCAN+rVV10", "program": "our DFT code", "energy_above_hull_meV_per_atom": 0, "magnetic_order": "none"}, "run_times": {"this_property": ["Our DFT code, r²SCAN+rVV10 single point with Bader charges (36 atoms, 72 k-points): 17 s on 16 vCPUs (AMD EPYC)."]}}